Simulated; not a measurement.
{"formula": "Tl2ScInO6", "space_group": "R3", "property": "Bader charges", "method": {"name": "r²SCAN, with Bader's analysis of the density", "program": "our DFT code", "known_error": "In our tests on over 100 crystals, our DFT code's and VASP's mean charges of an element differed by 0.01 e in the median, and by about 0.3 e at most, in perchlorates, where our DFT code's match a calculation with all the electrons."}, "notes": ["A Bader charge is not an oxidation state: in a salt it's usually smaller, and in an alloy it also counts how the atoms share the space.", "Our own script averages the atoms' charges, and gives any maximum of the density on a bond between two like atoms of a non-metal or metalloid to those atoms.", "The values leave out spin–orbit coupling.", "The remaining notes are on the crystal's structure and ground state.", "The gap of an oxide of Zn, Cd, In or tetravalent Sn in r²SCAN is often half the real one."], "structure": {"cell": {"a": 5.589, "c": 14.6}, "sites": [["Tl", "3a", 0, 0, 0], ["Tl", "3a", 0, 0, 0.4992], ["Sc", "3a", 0, 0, 0.2207], ["In", "3a", 0, 0, 0.7206], ["O", "9b", 0.0497, 0.3509, 0.288], ["O", "9b", 0.0549, 0.693, 0.7895]], "relaxed_in": "r²SCAN", "starting_structure": "a calculated one from the Alexandria database"}, "values": {"mean_charges_e": {"Tl": 1.58, "Sc": 2.13, "In": 1.97, "O": -1.21}, "mean_basin_volumes_Å3": {"Tl": 16.3, "Sc": 8.5, "In": 11.6, "O": 13.2}}, "ground_state": {"method": "r²SCAN", "program": "our DFT code", "energy_above_hull_meV_per_atom": 35, "magnetic_order": "none"}, "run_times": {"this_property": ["Our DFT code, r²SCAN single point with Bader charges (10 atoms, 7×7×7 k-mesh): 29 s on 4 vCPUs (Intel Xeon)."]}}